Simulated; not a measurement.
{"formula": "HoIr2Si2", "space_group": "I4/mmm", "property": "surface energy and work function", "of": {"face": "(1 0 1)", "termination": "half a plane of Ho, with Ir at 0.94 Å beneath it as cut"}, "method": {"name": "r²SCAN on a slab", "program": "our DFT code", "known_error": "In our r²SCAN tests, work functions were 0.2 eV too low on average and up to 0.7 (37 faces of 16 crystals), and five elements' mean surface energies within 21% of measurement; compounds' are untested."}, "notes": ["The surface stress is rough: in our test on one face of a metal, it went from 0.8 to 1.9 N/m with the mesh and the thickness.", "The cut leaves half of one plane on each side, and a face that ends in a whole plane can have very different values.", "The cut breaks 18.5 Ho–Ir (3.20 Å), 18.5 Ho–Si (3.11 Å), 9.2 Ir–Ir (2.87 Å) and 9.2 Ir–Si (2.39 Å) bonds per nm², for the two new faces together.", "The slab is bare and stoichiometric. A learned potential (PET-OMat) chose its cut and starting positions, from which r²SCAN relaxed it. A reconstruction may have been missed, and no other thickness was tried.", "The values leave out spin–orbit coupling.", "The remaining notes are on the crystal's structure and ground state.", "Ho is calculated as trivalent, with its 4f electrons held in the core, so their moment and levels are left out. Its PAW file is pslibrary's, regenerated with an added f projector that was set by agreement with VASP.", "The ground state's values with spin–orbit coupling are our DFT code's without it, plus the changes that VASP finds in r²SCAN, since our DFT code can't add it with our PAW files that hold 4f electrons in the core."], "caution": "The crystal's structure or ground state is in some doubt; see the notes after the results.", "structure": {"cell": {"a": 4.053, "c": 9.884}, "sites": [["Ho", "2a", 0, 0, 0], ["Ir", "4d", 0, 0.5, 0.25], ["Si", "4e", 0, 0, 0.3785]], "relaxed_in": "r²SCAN", "starting_structure": "a calculated one from the Materials Project", "slab": {"atoms": 40, "thickness_A": 15.0, "surface_cell": {"a": 4.05, "b": 10.68, "gamma": 90.0}}}, "values": {"surface_energy_J_per_m2": 2.26, "work_function_eV": 3.68, "tensile_surface_stress_averaged_over_directions_N_per_m": 0.1, "outer_atoms_move_out_from_slab_middle_A": {"Ho": -0.24}}, "ground_state": {"method": "r²SCAN", "program": "our DFT code", "energy_above_hull_meV_per_atom": 0, "magnetic_order_without_4f_moments": "none"}, "notes_on_the_results": {"notes": ["Another cut of this face gives 2.28 J/m², as the mean of its two sides.", "The remaining notes are on the crystal's structure and ground state.", "Learned potentials relaxed some other structures of this formula and put them higher, and DFT didn't calculate them, so one may still be lower."]}, "run_times": {"this_property": ["The learned potential PET-OMat, first guess at the structure, which DFT may not use (5 atoms): 8 s on 4 vCPUs (Intel Xeon).", "The learned potential PET-OMat, screening and relaxations of candidate slabs, 3 runs (at most 112 atoms): from 37 s (1 face) to 2.0 min (13 faces) on 16 vCPUs (AMD EPYC), summing to 3.4 min.", "Our DFT code, r²SCAN relaxation in a fixed cell, 5 runs (cell with vacuum): from 16 s (15 atoms, 81 k-points, 5 steps) to 69 s (40 atoms, 36 k-points, 6 steps) on 16 vCPUs (AMD EPYC), summing to 3.3 min.", "Our DFT code, r²SCAN single point, 4 runs: from 13 s (5 atoms, 14×14×14 k-mesh) to 59 s (5 atoms, 2,548 k-points) on 4 vCPUs (AMD EPYC), summing to 2.7 min.", "Our DFT code, r²SCAN single point, 6 runs: from 23 s (10 atoms, 1,372 k-points) to 75 s (30 atoms, 98 k-points, cell with vacuum) on 16 vCPUs (AMD EPYC), summing to 4.5 min.", "Together these used 3.2 vCPU-hours.", "These runs were for 5 cuts of its faces together."]}}